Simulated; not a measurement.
{"formula": "Y2CoRhAl", "space_group": "Imm2", "property": "plasma frequency and Fermi velocity", "method": {"name": "r²SCAN", "program": "The DFT code and BoltzTraP2 26.3.1", "known_error": "In our tests on 28 metals, its plasma frequencies missed the measured ones by 13% in the median and were mostly too high, most of all in the magnets Fe and FeSn, at 1.7 and 2.6 times the measured."}, "notes": ["BoltzTraP2 interpolated the bands from 6314 irreducible k-points. The sums over the Fermi surface are at 300 K, without spin–orbit coupling, averaged over magnetic domains. The plasma frequency is Drude's, unscreened. All electrons are taken to have one mean free path λ, which isn't calculated. Correlations that make electrons heavier are left out.", "These are the figures of the magnetic order that is given, and can change much with that order.", "The remaining notes are on the crystal's structure and ground state.", "r²SCAN puts the magnetic metals Cr, Fe and Co too low in energy beside many of their compounds, so one that has been made can seem unstable, most of all where that element is among its competing phases."], "caution": "The crystal's structure or ground state is in some doubt; see the notes after the results.", "values": {"plasma_frequency_eV": 2.06, "rms_fermi_velocity_1e5_m_per_s": 2.5, "resistivity_times_mean_free_path_1e-16_ohm_m2": 32.6, "lowest_plasma_frequency_eV": 1.51, "highest_plasma_frequency_eV": 2.82, "resistivity_times_mean_free_path_along_best_axis_1e-16_ohm_m2": 19.3, "resistivity_times_mean_free_path_along_worst_axis_1e-16_ohm_m2": 52.5}, "structure": {"cell": {"a": 4.015, "b": 8.463, "c": 5.718}, "sites": [["Y", "4d", 0, 0.3009, 0], ["Co", "2a", 0, 0, 0.2525], ["Rh", "2a", 0, 0, 0.7368], ["Al", "2b", 0, 0.5, 0.5101]], "relaxed_in": "r²SCAN", "starting_structure": "a calculated one from the Open Quantum Materials Database"}, "ground_state": {"method": "r²SCAN", "program": "dft", "energy_above_hull_meV_per_atom": 38, "magnetic_order": "antiferromagnetic"}, "notes_on_the_results": {"notes": ["The plasma frequency is 2.82 eV along a, 1.58 along b and 1.51 along c, with a root mean square of 2.06. On their own k-mesh, these sums have 0.50 states per eV and atom at the Fermi level.", "The resistivity times λ is 19.3 × 10⁻¹⁶ Ω m² along a, 47.5 along b and 52.5 along c, with a harmonic mean of 32.6.", "The remaining notes are on the crystal's structure and ground state.", "Only some starts reach its moments, and DFT often gives such a metal moments that the real one lacks, so this one's may not be real."]}, "run_times": {"this_property": ["r²SCAN single point with band energies, 22 runs (10 atoms, 432 k-points, spin-polarised): from 32 s (bands at 113 k-points) to 1.8 min (bands at 320 k-points) on 16 vCPUs (AMD EPYC), summing to 21 min.", "BoltzTraP2, band interpolation and Boltzmann transport, 4 runs (10 atoms, 14 bands): from 5 s (113 irreducible k-points) to 26 s (2,186 irreducible k-points) on 4 vCPUs (AMD EPYC), summing to 43 s.", "BoltzTraP2, band interpolation and Boltzmann transport (10 atoms, 14 bands, 6,314 irreducible k-points): 95 s on 32 vCPUs (Intel Xeon).", "Together these used 6.5 vCPU-hours."]}}